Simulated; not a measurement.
{"film": "amorphous InGaZnO₄ of low density (5.53 g/cm³)", "defect": "an oxygen vacancy", "method": "Plane-wave PAW DFT in VASP 6.6.1, with the potentials In_d, Ga_d_GW, Zn, O and H, at 450 eV, in a periodic amorphous cell of about 72 metal atoms, made self-consistent at the one k-point (¼, ¼, ¼). Each run begins with a rough one in PBEsol, which in a charged cell gives a BRMIX warning, as it starts from neutral atoms. Every run is a single point at a structure that r²SCAN relaxed in our DFT code, in a cell that a learned potential had quenched. A defect's structure is a minimum from a search about one site. It needn't be the lowest there, nor its charge the stable one. The cell has one defect for about 100 O, and a uniform background cancels any charge. Its O are matched to the perfect film's by the least movement, which also names any vacant site, and a distance from the defect is from the nearest of that site and its H. r²SCAN and LAK are meta-GGAs, and HSE06 is a screened hybrid. A quadrupole coupling, as NMR sees it, is C_Q = eQV_zz/h, where V_zz is the largest principal value in size of the electric field gradient at the nucleus, with the atoms at rest and no spin. η is that tensor's asymmetry, from 0 to 1, and near 1 the sign of C_Q means little. Q is 2.85783 for ²H, −25.58 for ¹⁷O, 772 for ¹¹⁵In, 107 for ⁷¹Ga and 122 for ⁶⁷Zn, in mb (Pyykkö, Mol. Phys. 116, 1328, 2018), the last good to 8%. The cores are frozen, so their polarisation is left out. The atoms described are any H, any hydroxyl's O, the nearest metal to any H on metal and, where electrons are trapped, the nearby metal or pair of metals whose spheres gain most s electrons in r²SCAN. Beside an H, those must also match the metals that hold the electrons in our DFT code. If that leaves no O or no metal, the most changed one is added, which is that within 4 Å whose 1s level the defect moves most, up or down. In, Ga and Zn count as bonded to O within 2.65, 2.35 and 2.5 Å, and to H within 2.45, 2.2 and 2.25, and H to O within 1.3.", "film's_making": "The film is modelled by 8 cubic, periodic and stoichiometric cells of 168 atoms, with no surface and no hydrogen of their own. A learned potential cooled each from a melt, at 10 K/ps from 1,900 to 700 K, in a swollen box that it then released, which left it less dense, with wider voids. r²SCAN relaxed the cells to zero pressure, though a cube keeps a shear stress of about 1 GPa, and aged them: it put a vacancy (neutral, and +2) or a proton at each O, or a hydride beside each metal atom, relaxed, undid that and relaxed again, and kept any form that was over 0.04 eV lower with no O–O or metal–metal bond. A wider search can still find lower ones. A sputtered or ALD film isn't made so, and its structure may differ.", "known_errors": "Against PySCF's r²SCAN with all electrons in 11 small molecules, the gradients at In, Ga and Zn were on average 10 to 12% too small with the usual potentials, and 2 to 4% with semicore ones, which free the next s and p shells. With either they were about 4% too small at O, and 3% too large at H. In four cells of amorphous InGaZnO₄, semicore potentials raised In's by 10%, Ga's by 9% and Zn's by 4%. No value here is corrected for that. In five defects' cells with the usual potentials, a cutoff of 600 eV or four k-points moved an element's in r²SCAN by under 1% on average. No larger cell was tried, and no second code has repeated a film.", "lab_check": "Against seven measured couplings of Zn, Ga and O in crystalline oxides and hydroxides, r²SCAN's median miss was 20%, which misses our bar of 15%, LAK's 20% and HSE06's 18%. r²SCAN's were 20 to 26% too small at three Ga, 43% at the one Zn, and up to 17% too large at three O. With semicore potentials, which we tried afterwards, its median miss was 18%. We found none at In or H, or in a film.", "series": "Quadrupole couplings: oxygen vacancies in amorphous InGaZnO₄ of low density (5.53 g/cm³)", "cell": {"name": "cell 4, site 86", "atoms_with_no_defect": "In24 Ga24 Zn24 O96", "side_Å": 13.16, "film's_density_g/cm³": 5.53}, "charge": "+2", "metals_about_the_vacant_site_in_the_perfect_film": "InGaZn", "atoms_within_4_Å_of_the_defect_or_described_below,_by_their_numbers_in_this_cell,_xyz_in_Å": "the vacant site: 0.00 0.00 0.00; O 89: -1.33 1.00 -0.52; Ga 47: -1.18 -0.59 -1.50; Zn 50: -1.35 0.92 1.37; O 106: 0.61 -1.15 -1.74; In 16: 1.17 -1.24 1.48; O 122: 2.37 0.02 0.35; O 153: 0.09 0.22 2.50; Ga 31: 2.14 -0.03 -1.50; O 108: -2.19 -1.93 -0.73; O 166: 1.01 -2.94 0.28; Ga 37: -1.54 2.04 -2.11; O 165: -2.93 -0.08 1.78; O 126: -1.70 0.38 -2.97; Ga 25: 1.12 -3.03 -1.55; O 149: -1.19 2.69 2.18; O 94: 0.02 2.91 -2.32; Ga 32: -3.32 -1.62 0.77; O 78: 2.64 1.42 -2.50", "about_this_form": ["The film doesn't go back once this defect is undone, so its changes include a lasting rearrangement."], "nuclei": [{"nucleus": "¹⁷O of atom 153", "is": "the most changed O within 4 Å", "neighbours_(and_how_many_O_each_metal_has)": "Zn at 1.96 Å (4 O), In at 2.08 Å (4 O), In at 2.13 Å (5 O), In at 2.46 Å (5 O)", "from_the_defect_Å": 2.51, "in_the_perfect_film": "In at 2.06 Å (5 O), In at 2.10 Å (5 O), In at 2.12 Å (5 O), Zn at 2.23 Å (5 O)", "moved_from_there_Å": 0.42, "in_the_perfect_film_in_r²SCAN": {"C_Q_MHz": 4.04, "η": 0.5}, "C_Q_MHz": {"r²SCAN": -3.66, "LAK": -3.39, "HSE06": -3.92}, "η": {"r²SCAN": 0.41, "LAK": 0.39, "HSE06": 0.4}}, {"nucleus": "¹¹⁵In of atom 16", "is": "the most changed metal within 4 Å", "neighbours": "O at 2.06, 2.08, 2.08 and 2.09 Å; nearest metal In at 3.16 Å", "from_the_defect_Å": 2.26, "in_the_perfect_film": "O at 2.09, 2.10, 2.12, 2.13 and 2.16 Å; nearest metal Ga at 3.16 Å", "moved_from_there_Å": 0.23, "in_the_perfect_film_in_r²SCAN": {"C_Q_MHz": 218, "η": 0.65}, "C_Q_MHz": {"r²SCAN": 305, "LAK": 299, "HSE06": 320}, "η": {"r²SCAN": 0.3, "LAK": 0.31, "HSE06": 0.32}}], "other_atoms_within_4_Å": {"columns": "the atom (and its neighbours), its distance from the defect in Å, C_Q in MHz in the perfect film in r²SCAN, the same here in r²SCAN, LAK and HSE06, and η here in r²SCAN", "rows": ["O 89 (Ga2Zn, was GaZn3) 1.74 -2.60 5.28 4.86 5.50 0.34", "Ga 47 (4 O) 2.00 15.2 -14.8 -14.8 -15.4 0.80", "Zn 50 (4 O, was 5 O) 2.13 -13.3 18.1 18.2 18.2 0.36", "O 106 (Ga3) 2.17 5.44 6.05 5.72 6.25 0.10", "O 122 (In2Ga) 2.39 5.36 5.65 5.12 5.96 0.36", "Ga 31 (4 O) 2.61 13.3 15.5 15.5 16.1 0.84", "O 108 (InGa2) 3.01 6.36 6.10 5.60 6.37 0.23", "O 166 (In2Ga) 3.12 4.61 5.38 4.95 5.65 0.57", "Ga 37 (4 O) 3.32 10.1 26.3 26.3 27.0 0.11", "O 165 (InGaZn2, was In2GaZn) 3.43 -2.35 2.65 2.49 2.74 0.93", "O 126 (Ga2Zn) 3.44 5.70 4.71 4.36 4.86 0.48", "Ga 25 (4 O) 3.58 14.6 22.1 22.1 22.8 0.29", "O 149 (InZn3, was In2Zn3) 3.66 -1.54 -3.87 -3.68 -4.05 0.40", "O 94 (Ga2Zn) 3.72 -5.03 5.28 4.83 5.50 0.68", "Ga 32 (4 O) 3.77 -13.0 -16.6 -16.5 -17.3 0.04", "O 78 (GaZn3) 3.91 -4.16 -3.90 -3.83 -3.98 0.41"]}, "run_times": ["r²SCAN ground state, with core levels and field gradients, in VASP, 2 runs (167 to 168 atoms): 507 to 605 s each on 16 vCPUs (AMD EPYC, Intel Xeon).", "LAK ground state, with core levels and field gradients, in VASP (167 atoms): 1,085 s on 16 vCPUs (AMD EPYC).", "HSE06 ground state, with core levels and field gradients, in VASP (167 atoms): 3,592 s on 16 vCPUs (AMD EPYC)."]}